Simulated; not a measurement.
{"formula": "BaCa(CO3)2", "space_group": "P2_1/m", "property": "shifts of the vibrations at Γ with pressure", "method": {"name": "harmonic modes at Γ, from force constants by perturbation theory in r²SCAN, in cells with 2% less and more volume, with the shape and atoms relaxed", "program": "The DFT code, with our own scripts for the modes and their slopes", "known_error": "In our tests on 14 insulators without moments, half of 62 measured slopes, all under 10 cm⁻¹ per GPa, were met within 0.4, and nine in ten within 1.1."}, "notes": ["A Grüneisen parameter is −d ln ν/d ln V, and a slope is that times the frequency over the bulk modulus, both at zero pressure and 0 K.", "In our tests, two codes' Grüneisen parameters differed by up to 0.15 for lines above 170 cm⁻¹, and mostly by up to 0.4 for those from 90 to 150, and none under 90 was compared. For a line near 90 cm⁻¹ that pressure softens fast, they were −5.9 and −4.4.", "Polar modes are taken at their transverse frequencies.", "The cell's angles change too, so the axes' changes needn't add up to the volume's.", "The remaining notes are on the crystal's structure and ground state.", "The gap in r²SCAN is typically 20 to 30% too narrow, by our tests."], "structure": {"cell": {"a": 6.541, "b": 5.249, "c": 8.094, "beta": 106.21}, "sites": [["Ba", "2e", 0.2102, 0.25, 0.3518], ["Ca", "2e", 0.3038, 0.25, 0.8767], ["C", "2e", 0.7478, 0.25, 0.399], ["C", "2e", 0.7531, 0.25, 0.8854], ["O", "2e", 0.64, 0.25, 0.5085], ["O", "2e", 0.9374, 0.25, 0.8638], ["O", "4f", 0.1923, 0.5382, 0.6538], ["O", "4f", 0.3475, 0.5394, 0.1064]], "relaxed_in": "r²SCAN", "starting_structure": "a measured one from the Crystallography Open Database"}, "values": {"highest_mode_slope_cm-1_per_GPa": 5.8, "highest_mode_gruneisen_parameter": 0.23, "least_gruneisen_parameter_of_modes_from_50_cm-1": -0.2, "modes": [{"frequency_cm-1": 72, "symmetry": "Ag", "allowed_in": "Raman", "gruneisen_parameter": -0.2, "slope_cm-1_per_GPa": -0.3, "kinetic_energy_and_motion": "Ba 68%, O 18%"}, {"frequency_cm-1": 73, "symmetry": "Bg", "allowed_in": "Raman", "gruneisen_parameter": 1.0, "slope_cm-1_per_GPa": 1.2, "kinetic_energy_and_motion": "Ba 86%"}, {"frequency_cm-1": 82, "symmetry": "Au", "allowed_in": "infrared", "gruneisen_parameter": 2.7, "slope_cm-1_per_GPa": 3.6, "kinetic_energy_and_motion": "O 72%, Ba 15%"}, {"frequency_cm-1": 88, "symmetry": "Ag", "allowed_in": "Raman", "gruneisen_parameter": 1.1, "slope_cm-1_per_GPa": 1.6, "kinetic_energy_and_motion": "Ba 76%, O 18%"}, {"frequency_cm-1": 93, "symmetry": "Bu", "allowed_in": "infrared", "gruneisen_parameter": 1.1, "slope_cm-1_per_GPa": 1.6, "kinetic_energy_and_motion": "Ba 39%, O 38%"}, {"frequency_cm-1": 103, "symmetry": "Bg", "allowed_in": "Raman", "gruneisen_parameter": 2.1, "slope_cm-1_per_GPa": 3.5, "kinetic_energy_and_motion": "O 84%; shifts CO₃ groups"}, {"frequency_cm-1": 109, "symmetry": "Au", "allowed_in": "infrared", "gruneisen_parameter": 2.6, "slope_cm-1_per_GPa": 4.7, "kinetic_energy_and_motion": "O 58%, Ba 31%"}, {"frequency_cm-1": 114, "symmetry": "Bg", "allowed_in": "Raman", "gruneisen_parameter": 3.2, "slope_cm-1_per_GPa": 6.1, "kinetic_energy_and_motion": "O 81%"}, {"frequency_cm-1": 121, "symmetry": "Bu", "allowed_in": "infrared", "gruneisen_parameter": 1.1, "slope_cm-1_per_GPa": 2.2, "kinetic_energy_and_motion": "O 57%, Ba 26%"}, {"frequency_cm-1": 131, "symmetry": "Ag", "allowed_in": "Raman", "gruneisen_parameter": 1.1, "slope_cm-1_per_GPa": 2.3, "kinetic_energy_and_motion": "O 45%, Ba 33%"}, {"frequency_cm-1": 133, "symmetry": "Au", "allowed_in": "infrared", "gruneisen_parameter": 2.2, "slope_cm-1_per_GPa": 4.9, "kinetic_energy_and_motion": "O 98%; turns CO₃ groups"}, {"frequency_cm-1": 149, "symmetry": "Bu", "allowed_in": "infrared", "gruneisen_parameter": 1.6, "slope_cm-1_per_GPa": 3.9, "kinetic_energy_and_motion": "O 59%, Ba 20%, Ca 17%"}, {"frequency_cm-1": 153, "symmetry": "Au", "allowed_in": "infrared", "gruneisen_parameter": 3.2, "slope_cm-1_per_GPa": 8.0, "kinetic_energy_and_motion": "O 80%; turns CO₃ groups"}, {"frequency_cm-1": 155, "symmetry": "Ag", "allowed_in": "Raman", "gruneisen_parameter": 1.3, "slope_cm-1_per_GPa": 3.3, "kinetic_energy_and_motion": "O 82%"}, {"frequency_cm-1": 165, "symmetry": "Bg", "allowed_in": "Raman", "gruneisen_parameter": 1.8, "slope_cm-1_per_GPa": 5.0, "kinetic_energy_and_motion": "O 83%; turns CO₃ groups"}, {"frequency_cm-1": 167, "symmetry": "Ag", "allowed_in": "Raman", "gruneisen_parameter": 0.7, "slope_cm-1_per_GPa": 2.0, "kinetic_energy_and_motion": "O 46%, Ca 40%; shifts CO₃ groups"}, {"frequency_cm-1": 178, "symmetry": "Bg", "allowed_in": "Raman", "gruneisen_parameter": 4.15, "slope_cm-1_per_GPa": 12.2, "kinetic_energy_and_motion": "O 92%; turns CO₃ groups"}, {"frequency_cm-1": 182, "symmetry": "Bu", "allowed_in": "infrared", "gruneisen_parameter": 1.3, "slope_cm-1_per_GPa": 3.9, "kinetic_energy_and_motion": "O 64%, Ba 18%; shifts CO₃ groups"}, {"frequency_cm-1": 193, "symmetry": "Au", "allowed_in": "infrared", "gruneisen_parameter": 1.2, "slope_cm-1_per_GPa": 3.8, "kinetic_energy_and_motion": "O 78%, Ca 19%; turns CO₃ groups"}, {"frequency_cm-1": 199, "symmetry": "Bg", "allowed_in": "Raman", "gruneisen_parameter": 1.09, "slope_cm-1_per_GPa": 3.6, "kinetic_energy_and_motion": "O 63%, Ca 34%; turns CO₃ groups"}, {"frequency_cm-1": 206, "symmetry": "Ag", "allowed_in": "Raman", "gruneisen_parameter": 1.53, "slope_cm-1_per_GPa": 5.2, "kinetic_energy_and_motion": "O 58%, Ca 24%"}, {"frequency_cm-1": 218, "symmetry": "Au", "allowed_in": "infrared", "gruneisen_parameter": 2.3, "slope_cm-1_per_GPa": 8.3, "kinetic_energy_and_motion": "O 92%; turns CO₃ groups"}, {"frequency_cm-1": 226, "symmetry": "Ag", "allowed_in": "Raman", "gruneisen_parameter": 1.53, "slope_cm-1_per_GPa": 5.7, "kinetic_energy_and_motion": "O 85%; shifts CO₃ groups"}, {"frequency_cm-1": 230, "symmetry": "Bu", "allowed_in": "infrared", "gruneisen_parameter": 1.89, "slope_cm-1_per_GPa": 7.2, "kinetic_energy_and_motion": "O 69%, C 17%; shifts CO₃ groups"}, {"frequency_cm-1": 233, "symmetry": "Ag", "allowed_in": "Raman", "gruneisen_parameter": 2.83, "slope_cm-1_per_GPa": 10.9, "kinetic_energy_and_motion": "Ca 46%, O 45%"}, {"frequency_cm-1": 242, "symmetry": "Bu", "allowed_in": "infrared", "gruneisen_parameter": 2.66, "slope_cm-1_per_GPa": 10.6, "kinetic_energy_and_motion": "Ca 50%, O 42%"}, {"frequency_cm-1": 254, "symmetry": "Bu", "allowed_in": "infrared", "gruneisen_parameter": 1.21, "slope_cm-1_per_GPa": 5.1, "kinetic_energy_and_motion": "O 93%; turns CO₃ groups"}, {"frequency_cm-1": 265, "symmetry": "Bg", "allowed_in": "Raman", "gruneisen_parameter": 2.0, "slope_cm-1_per_GPa": 8.8, "kinetic_energy_and_motion": "O 85%; turns CO₃ groups"}, {"frequency_cm-1": 273, "symmetry": "Ag", "allowed_in": "Raman", "gruneisen_parameter": 2.14, "slope_cm-1_per_GPa": 9.7, "kinetic_energy_and_motion": "O 78%"}, {"frequency_cm-1": 286, "symmetry": "Au", "allowed_in": "infrared", "gruneisen_parameter": 2.44, "slope_cm-1_per_GPa": 11.6, "kinetic_energy_and_motion": "O 54%, Ca 43%"}, {"frequency_cm-1": 290, "symmetry": "Bg", "allowed_in": "Raman", "gruneisen_parameter": 2.14, "slope_cm-1_per_GPa": 10.3, "kinetic_energy_and_motion": "O 64%, Ca 34%"}, {"frequency_cm-1": 302, "symmetry": "Bu", "allowed_in": "infrared", "gruneisen_parameter": 1.46, "slope_cm-1_per_GPa": 7.3, "kinetic_energy_and_motion": "Ca 59%, O 35%"}, {"frequency_cm-1": 312, "symmetry": "Ag", "allowed_in": "Raman", "gruneisen_parameter": 1.53, "slope_cm-1_per_GPa": 7.9, "kinetic_energy_and_motion": "Ca 49%, O 44%"}, {"frequency_cm-1": 675, "symmetry": "Au", "allowed_in": "infrared", "gruneisen_parameter": 0.11, "slope_cm-1_per_GPa": 1.3, "kinetic_energy_and_motion": "O 92%; bends CO₃ groups"}, {"frequency_cm-1": 683, "symmetry": "Bg", "allowed_in": "Raman", "gruneisen_parameter": 0.16, "slope_cm-1_per_GPa": 1.8, "kinetic_energy_and_motion": "O 92%; bends CO₃ groups"}, {"frequency_cm-1": 687, "symmetry": "Ag", "allowed_in": "Raman", "gruneisen_parameter": 0.17, "slope_cm-1_per_GPa": 1.9, "kinetic_energy_and_motion": "O 91%; bends CO₃ groups"}, {"frequency_cm-1": 691, "symmetry": "Bu", "allowed_in": "infrared", "gruneisen_parameter": 0.19, "slope_cm-1_per_GPa": 2.1, "kinetic_energy_and_motion": "O 91%; bends CO₃ groups"}, {"frequency_cm-1": 697, "symmetry": "Au", "allowed_in": "infrared", "gruneisen_parameter": 0.15, "slope_cm-1_per_GPa": 1.7, "kinetic_energy_and_motion": "O 91%; bends CO₃ groups"}, {"frequency_cm-1": 697, "symmetry": "Bg", "allowed_in": "Raman", "gruneisen_parameter": 0.16, "slope_cm-1_per_GPa": 1.8, "kinetic_energy_and_motion": "O 92%; bends CO₃ groups"}, {"frequency_cm-1": 713, "symmetry": "Ag", "allowed_in": "Raman", "gruneisen_parameter": 0.31, "slope_cm-1_per_GPa": 3.7, "kinetic_energy_and_motion": "O 92%; bends CO₃ groups"}, {"frequency_cm-1": 721, "symmetry": "Bu", "allowed_in": "infrared", "gruneisen_parameter": 0.33, "slope_cm-1_per_GPa": 4.0, "kinetic_energy_and_motion": "O 91%; bends CO₃ groups"}, {"frequency_cm-1": 854, "symmetry": "Bu", "allowed_in": "infrared", "gruneisen_parameter": -0.07, "slope_cm-1_per_GPa": -1.0, "kinetic_energy_and_motion": "C 79%, O 21%; bends CO₃ groups"}, {"frequency_cm-1": 855, "symmetry": "Ag", "allowed_in": "Raman", "gruneisen_parameter": -0.07, "slope_cm-1_per_GPa": -0.9, "kinetic_energy_and_motion": "C 79%, O 21%; bends CO₃ groups"}, {"frequency_cm-1": 867, "symmetry": "Ag", "allowed_in": "Raman", "gruneisen_parameter": -0.03, "slope_cm-1_per_GPa": -0.4, "kinetic_energy_and_motion": "C 78%, O 22%; bends CO₃ groups"}, {"frequency_cm-1": 867, "symmetry": "Bu", "allowed_in": "infrared", "gruneisen_parameter": -0.02, "slope_cm-1_per_GPa": -0.3, "kinetic_energy_and_motion": "C 79%, O 21%; bends CO₃ groups"}, {"frequency_cm-1": 1091, "symmetry": "Bu", "allowed_in": "infrared", "gruneisen_parameter": 0.22, "slope_cm-1_per_GPa": 4.0, "kinetic_energy_and_motion": "O 99%; stretches C–O symmetrically"}, {"frequency_cm-1": 1093, "symmetry": "Ag", "allowed_in": "Raman", "gruneisen_parameter": 0.22, "slope_cm-1_per_GPa": 4.0, "kinetic_energy_and_motion": "O 99%; stretches C–O symmetrically"}, {"frequency_cm-1": 1096, "symmetry": "Bu", "allowed_in": "infrared", "gruneisen_parameter": 0.21, "slope_cm-1_per_GPa": 3.7, "kinetic_energy_and_motion": "O 100%; stretches C–O symmetrically"}, {"frequency_cm-1": 1097, "symmetry": "Ag", "allowed_in": "Raman", "gruneisen_parameter": 0.21, "slope_cm-1_per_GPa": 3.8, "kinetic_energy_and_motion": "O 100%; stretches C–O symmetrically"}, {"frequency_cm-1": 1362, "symmetry": "Au", "allowed_in": "infrared", "gruneisen_parameter": 0.22, "slope_cm-1_per_GPa": 4.9, "kinetic_energy_and_motion": "C 74%, O 26%; stretches C–O antisymmetrically"}, {"frequency_cm-1": 1385, "symmetry": "Bg", "allowed_in": "Raman", "gruneisen_parameter": 0.21, "slope_cm-1_per_GPa": 4.8, "kinetic_energy_and_motion": "C 73%, O 27%; stretches C–O antisymmetrically"}, {"frequency_cm-1": 1400, "symmetry": "Au", "allowed_in": "infrared", "gruneisen_parameter": 0.16, "slope_cm-1_per_GPa": 3.8, "kinetic_energy_and_motion": "C 73%, O 27%; stretches C–O antisymmetrically"}, {"frequency_cm-1": 1426, "symmetry": "Bg", "allowed_in": "Raman", "gruneisen_parameter": 0.19, "slope_cm-1_per_GPa": 4.5, "kinetic_energy_and_motion": "C 73%, O 26%; stretches C–O antisymmetrically"}, {"frequency_cm-1": 1466, "symmetry": "Bu", "allowed_in": "infrared", "gruneisen_parameter": 0.23, "slope_cm-1_per_GPa": 5.6, "kinetic_energy_and_motion": "C 72%, O 28%; stretches C–O antisymmetrically"}, {"frequency_cm-1": 1494, "symmetry": "Ag", "allowed_in": "Raman", "gruneisen_parameter": 0.22, "slope_cm-1_per_GPa": 5.5, "kinetic_energy_and_motion": "C 72%, O 28%; stretches C–O antisymmetrically"}, {"frequency_cm-1": 1521, "symmetry": "Bu", "allowed_in": "infrared", "gruneisen_parameter": 0.21, "slope_cm-1_per_GPa": 5.2, "kinetic_energy_and_motion": "C 71%, O 29%; stretches C–O antisymmetrically"}, {"frequency_cm-1": 1524, "symmetry": "Ag", "allowed_in": "Raman", "gruneisen_parameter": 0.23, "slope_cm-1_per_GPa": 5.8, "kinetic_energy_and_motion": "C 72%, O 28%; stretches C–O antisymmetrically"}], "bulk_modulus_GPa": 60, "percent_change_of_axes_for_1_percent_of_volume": {"a": 0.27, "b": 0.13, "c": 0.53}}, "measured": ["Measured: bulk modulus 57 GPa (barytocalcite, monoclinic, single crystal, 300 K, high-pressure single-crystal and powder XRD)."], "ground_state": {"method": "r²SCAN", "program": "dft", "energy_above_hull_meV_per_atom": 0, "magnetic_order": "none"}, "notes_on_the_results": {"notes": ["A separate calculation of its harmonic spectrum, by frozen waves, found no imaginary mode at its own wavevectors."]}, "run_times": {"this_property": ["r²SCAN relaxation in a fixed cell, 7 runs (20 atoms, 150 k-points): from 14 s (3 steps) to 29 s (7 steps) on 16 vCPUs (AMD EPYC), summing to 2.4 min.", "r²SCAN DFPT Γ-point phonons with their ground state, 3 runs (20 atoms, 36 k-points): 23 to 30 s each on 16 vCPUs (AMD EPYC), summing to 81 s.", "Together these used 60 vCPU-minutes."]}}